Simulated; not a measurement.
{"formula": "Ba2NiRhIn6", "space_group": "R-3m", "property": "plasma frequency and Fermi velocity", "method": {"name": "r²SCAN", "program": "The DFT code and BoltzTraP2 26.3.1", "known_error": "In our tests on 28 metals, its plasma frequencies missed the measured ones by 13% in the median and were mostly too high, most of all in the magnets Fe and FeSn, at 1.7 and 2.6 times the measured."}, "notes": ["BoltzTraP2 interpolated the bands from 580 irreducible k-points. The sums over the Fermi surface are at 300 K, without spin–orbit coupling. The plasma frequency is Drude's, unscreened. All electrons are taken to have one mean free path λ, which isn't calculated. Correlations that make electrons heavier are left out."], "structure": {"cell": {"a": 7.2, "c": 17.887}, "sites": [["Ba", "6c", 0, 0, 0.2778], ["Ni", "3a", 0, 0, 0], ["Rh", "3b", 0, 0, 0.5], ["In", "18h", 0.1455, 0.8545, 0.1001]], "relaxed_in": "r²SCAN", "starting_structure": "a calculated one from the Alexandria database"}, "values": {"plasma_frequency_eV": 2.39, "rms_fermi_velocity_1e5_m_per_s": 5.01, "resistivity_times_mean_free_path_1e-16_ohm_m2": 45.3, "lowest_plasma_frequency_eV": 2.29, "highest_plasma_frequency_eV": 2.57, "resistivity_times_mean_free_path_along_best_axis_1e-16_ohm_m2": 41.1, "resistivity_times_mean_free_path_along_worst_axis_1e-16_ohm_m2": 47.8}, "ground_state": {"method": "r²SCAN", "program": "dft", "energy_above_hull_meV_per_atom": 70, "magnetic_order": "none"}, "notes_on_the_results": {"notes": ["The plasma frequency is 2.29 eV in the ab plane and 2.57 along c, with a root mean square of 2.39. On their own k-mesh, these sums have 0.23 states per eV and atom at the Fermi level.", "The resistivity times λ is 47.8 × 10⁻¹⁶ Ω m² in the ab plane and 41.1 along c, with a harmonic mean of 45.3."]}, "run_times": {"this_property": ["r²SCAN single point with band energies (10 atoms, 6×6×6 k-mesh, bands at 44 k-points): 21 s on 4 vCPUs (AMD EPYC).", "r²SCAN single point with band energies, 6 runs (10 atoms, 6×6×6 k-mesh): from 13 s (bands at 85 k-points) to 27 s (bands at 580 k-points) on 16 vCPUs (AMD EPYC), summing to 1.9 min.", "BoltzTraP2, band interpolation and Boltzmann transport, 4 runs (10 atoms, 4 bands): from 3 s (44 irreducible k-points) to 5 s (580 irreducible k-points) on 4 vCPUs (AMD EPYC), summing to 16 s.", "Together these used 32 vCPU-minutes."]}}